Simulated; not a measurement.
{"formula": "Cs2ScInBr6", "space_group": "R-3", "property": "refractive index and optical absorption", "method": {"name": "r²SCAN+rVV10 by independent particles, moved to HSE06's gap, without excitons, local fields, phonons or spin–orbit coupling", "program": "dft", "known_error": "In our tests on 54 crystals with direct gaps over 1.2 eV, it missed the refractive index measured below the gap by 3% on average, while Abbe numbers were about a quarter too high, and absorption near the edge was often only half the measured."}, "notes": ["The onsets share the error of HSE06's gap. In our tests on 31 oxides and halides of Zn, Cd, Ga, In, Ge, Sn or Sb, HSE06's gap was nearly always narrower than the measured one, by 0.55 eV on average.", "Coordinates of k are in the reciprocal axes of the conventional cell.", "The remaining notes are on the crystal's structure and ground state.", "The gap of a halide in r²SCAN+rVV10 is typically 25 to 35% too narrow, by our tests."], "values": {"refractive_index_at_long_wavelengths": 1.93, "electronic_permittivity": 3.73, "refractive_index_at_589_nm": 2.02, "refractive_index_at_589_nm_by_polarisation": {"across c": 2.03, "along c": 2.0}, "birefringence_at_long_wavelengths": 0.028, "birefringence_at_589_nm": 0.031, "abbe_number": 12, "onset_of_direct_absorption_at_1_per_μm_eV": 3.16, "onset_above_band_gap_eV": 0.02, "onset_of_direct_absorption_at_10_per_μm_eV": 3.39, "direct_absorption_at_589_nm_per_μm": 0, "efficiency_of_an_ideal_solar_cell_0.5_μm_thick_by_direct_absorption_percent": 2.9}, "structure": {"cell": {"a": 8.244, "c": 18.753}, "sites": [["Cs", "6c", 0, 0, 0.2525], ["Sc", "3a", 0, 0, 0], ["In", "3b", 0, 0, 0.5], ["Br", "18f", 0.0364, 0.4617, 0.7476]], "relaxed_in": "r²SCAN+rVV10", "starting_structure": "a calculated one from the Open Quantum Materials Database"}, "ground_state": {"method": "r²SCAN+rVV10", "program": "dft", "energy_above_hull_meV_per_atom": 34, "magnetic_order": "none"}, "notes_on_the_results": {"notes": ["Every transition is moved up by 0.76 eV, which makes the least direct gap 3.14 eV, as in HSE06. That is also its band gap.", "The transition across r²SCAN+rVV10's least direct gap, at the zone-boundary point k = (0.5, 0, 0.5), is weak: its Kane energy 2|p|²/m is 0.58 eV, as a mean over polarisations (0.39 across c and 0.96 along c). The first transition at that point whose mean Kane energy is 1 eV or more lies 0.75 eV higher.", "The polarisations' onsets lie close together: their spread, from where one reaches 1 per μm to where all do, is 0.03 eV.", "Up to 10 eV, the mean ε₂, smoothed by 0.1 eV, has 5 peaks, of which the lowest in energy and the most prominent are 1.4 at 3.5 eV, 4.1 at 4.3 eV, 4.0 at 5.2 eV and 3.5 at 7.1 eV.", "Sunlight (AM1.5G) offers 1.2 mA/cm² above the band gap of 3.14 eV, of which a film 500 nm thick on a mirror, with no reflection at its front, absorbs 1.1. With only the radiative loss of a perfect absorber with that gap, a film's efficiency would be 2.9%."]}, "run_times": {"this_property": ["HSE06 single point with band energies (10 atoms, 3×3×3 k-mesh, bands at 4 k-points): 15 s on 16 vCPUs (AMD EPYC).", "r²SCAN+rVV10 single point with independent-particle optics (10 atoms, 4×4×4 k-mesh, 110 bands, k·p interpolation between the k-points): 47 s on 4 vCPUs (Intel Xeon).", "r²SCAN+rVV10 single point with independent-particle optics (10 atoms, 4×4×4 k-mesh, 1 k-point for the optics, 27 empty bands): 29 s on 4 vCPUs (Intel Xeon).", "Together these used 9.1 vCPU-minutes."]}}